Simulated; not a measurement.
{"material": "MgS₀.₆₂₅Te₀.₃₇₅/In₀.₂₅Ga₀.₇₅As₀.₁₈₇₅Sb₀.₈₁₂₅ on InAs(110)", "family": "junctions between semiconductors of different families", "design": {"substrate": "InAs", "face": "110", "first": "MgS0.625Te0.375", "second": "In0.25Ga0.75As0.1875Sb0.8125"}, "junction": "MgS₀.₆₂₅Te₀.₃₇₅/In₀.₂₅Ga₀.₇₅As₀.₁₈₇₅Sb₀.₈₁₂₅ on InAs(110)", "substrate": "InAs", "face": "110", "method": "VASP. Each layer is strained to the substrate's lattice and relaxed in r²SCAN+rVV10. Its band edges are HSE06's, plus the shift that spin–orbit coupling gives the valence edge in r²SCAN. A superlattice of the two, relaxed in r²SCAN, lines them up. An alloy's conduction edge is the centre of its lowest unfolded valley. Its valence edge comes from the centre of its cell's three top levels, split again by the standard three-band formula, with its parents' calculated splitting under this strain and the cell's own strength of spin–orbit coupling.", "check_against_measurements": {"summary": "Against 14 measured junctions between families, the barrier for holes missed by 0.38 eV on average and by up to 0.75. Ten have germanium or its tin alloy as one side, six of them from one laboratory, and all ten steps came out too large in size. Only two join a III–V to a II–VI, and both came out about 0.2 eV too small. The other two, with silicon and copper chloride, came out 0.6 eV too small, and silicon-rich layers were left out of these rules after that was seen. Ten were measured on (001), where the offset depends on the interface's make-up, and all were calculated on (110). Barriers for electrons missed by 0.34 on average, their changes were no better than predicting none, and the gaps weren't scored.", "properties": {"barrier for holes": {"bar": "missed, with values 0.38 eV off on average against a bar of 0.34, though its error in a change is 0.17 where predicting no change has 0.49", "least_change_taken_as_resolved": "0.65 eV"}}, "failed": {"barrier for electrons": "an error in a change of 0.34 eV, against a bar of 0.17 and 0.33 for predicting no change"}}, "limits": "The atoms are at rest and the interfaces abrupt. Each layer is taken as coherent and uniform, whether or not it could be grown so. This method's gaps are mostly too small, by up to about 0.3 eV in cubic III–V compounds, 0.5 in cubic II–VI ones and 0.9 in ZnO, so it can close a narrow gap that is really open. Real interfaces between families mix and dope each other, which is left out. Against the centre of the top levels in cells of 256 atoms, in r²SCAN without spin–orbit coupling, an alloy's valence edge was mostly within 0.04 eV, but up to 0.12 too low in alloys of very unlike anions, whose highest, partly localised level lay up to 0.18 above it. The small cell also mixes the valleys, so the conduction edge can lie 0.3 eV above the cell's lowest level, and is then uncertain by about 0.1.", "definition": "A barrier is the step in energy that a carrier meets in passing from the first layer into the second, as the mean of the superlattice's two interfaces. For electrons it is the second layer's conduction edge less the first's, and for holes the first layer's valence edge less the second's.", "barriers_eV": {"HSE06": {"electrons": -0.569, "holes": -1.344}, "HSE06 with spin–orbit coupling": {"electrons": -0.569, "holes": -1.475}}, "alignment_as_calculated": "of type I, with both carriers in the second layer, though its smaller barrier is near enough to zero for the method's error to change the type", "first_layer": {"material": "MgS0.625Te0.375", "cell": "one special quasirandom structure of 32 atoms", "unstrained_a_by_Vegards_law_A": 5.949, "mean_strain_in_plane_percent": 2.3, "strain_along_growth_axis_percent": -1.97, "mean_tensile_stress_in_plane_GPa": 2.2, "mean_bond_lengths_A": {"Mg–S": 2.507, "Mg–Te": 2.775}, "band_gap_eV": {"HSE06": 2.48, "HSE06 with spin–orbit coupling": 2.404}, "HSE06_valleys_above_conduction_edge_eV": {"Γ": [0.0], "X": [0.57, 0.57, 0.57], "Δ": [0.75, 0.75, 0.72], "L": [1.34, 1.34, 1.53, 1.53]}, "splitting_of_top_two_valence_bands_from_its_parents_under_this_strain_eV": 0.164, "small_cells_own_highest_level_above_the_valence_edge_eV": 0.105, "structure_before_relaxing": {"cell_A": [[8.607, 0.0, 0.0], [0.0, 12.172, 0.0], [0.0, 0.0, 8.299]], "symbols": ["Mg", "S", "Mg", "S", "Mg", "S", "Mg", "S", "Mg", "S", "Mg", "S", "Mg", "S", "Mg", "Te", "Mg", "S", "Mg", "S", "Mg", "S", "Mg", "Te", "Mg", "Te", "Mg", "Te", "Mg", "Te", "Mg", "Te"], "positions_A": [[0.0, 0.0, 1.037], [0.0, 1.522, 3.112], [2.152, 3.043, 3.112], [2.152, 4.564, 1.037], [0.0, 0.0, 5.187], [0.0, 1.522, 7.262], [2.152, 3.043, 7.262], [2.152, 4.564, 5.187], [0.0, 6.086, 1.037], [0.0, 7.608, 3.112], [2.152, 9.129, 3.112], [2.152, 10.65, 1.037], [0.0, 6.086, 5.187], [0.0, 7.608, 7.262], [2.152, 9.129, 7.262], [2.152, 10.65, 5.187], [4.303, 0.0, 1.037], [4.303, 1.522, 3.112], [6.455, 3.043, 3.112], [6.455, 4.564, 1.037], [4.303, 0.0, 5.187], [4.303, 1.522, 7.262], [6.455, 3.043, 7.262], [6.455, 4.564, 5.187], [4.303, 6.086, 1.037], [4.303, 7.608, 3.112], [6.455, 9.129, 3.112], [6.455, 10.65, 1.037], [4.303, 6.086, 5.187], [4.303, 7.608, 7.262], [6.455, 9.129, 7.262], [6.455, 10.65, 5.187]]}, "structure_after_relaxing": {"cell_A": [[8.607, 0.0, 0.0], [0.0, 12.172, 0.0], [0.0, 0.0, 8.248]], "symbols": ["Mg", "S", "Mg", "S", "Mg", "S", "Mg", "S", "Mg", "S", "Mg", "S", "Mg", "S", "Mg", "Te", "Mg", "S", "Mg", "S", "Mg", "S", "Mg", "Te", "Mg", "Te", "Mg", "Te", "Mg", "Te", "Mg", "Te"], "positions_A": [[0.168, 0.168, 1.03], [0.061, 1.657, 3.022], [2.123, 3.066, 3.08], [2.086, 4.481, 1.03], [0.004, 0.394, 5.155], [0.059, 1.658, 7.287], [2.122, 3.065, 7.228], [2.059, 4.447, 5.154], [0.007, 5.96, 1.03], [0.077, 7.503, 3.037], [1.963, 9.157, 2.921], [2.087, 10.767, 1.032], [0.22, 6.146, 5.155], [0.085, 7.506, 7.273], [1.985, 9.151, 7.394], [2.12, 10.79, 5.158], [4.085, 0.117, 1.031], [4.243, 1.668, 3.023], [6.483, 2.89, 2.92], [6.522, 4.47, 1.031], [4.302, 0.341, 5.155], [4.243, 1.667, 7.287], [6.482, 2.89, 7.391], [6.534, 4.502, 5.155], [4.304, 5.639, 1.031], [4.241, 7.534, 3.039], [6.653, 8.937, 3.093], [6.477, 10.776, 1.031], [4.084, 5.809, 5.153], [4.254, 7.529, 7.268], [6.657, 8.939, 7.217], [6.495, 10.786, 5.154]]}}, "second_layer": {"material": "In0.25Ga0.75As0.1875Sb0.8125", "cell": "one special quasirandom structure of 32 atoms", "unstrained_a_by_Vegards_law_A": 6.128, "mean_strain_in_plane_percent": -0.69, "strain_along_growth_axis_percent": 0.42, "mean_tensile_stress_in_plane_GPa": -0.9, "mean_bond_lengths_A": {"Ga–As": 2.498, "Ga–Sb": 2.641, "In–As": 2.634, "In–Sb": 2.777}, "band_gap_eV": {"HSE06": 0.567, "HSE06 with spin–orbit coupling": 0.36}, "HSE06_valleys_above_conduction_edge_eV": {"Γ": [0.0], "L": [0.51, 0.48, 0.35, 0.39], "Δ": [0.91, 0.91, 0.78], "X": [0.99, 0.96, 0.83]}, "splitting_of_top_two_valence_bands_from_its_parents_under_this_strain_eV": 0.054, "small_cells_own_highest_level_above_the_valence_edge_eV": -0.002, "structure_before_relaxing": {"cell_A": [[8.607, 0.0, 0.0], [0.0, 12.172, 0.0], [0.0, 0.0, 8.702]], "symbols": ["In", "As", "In", "Sb", "Ga", "Sb", "In", "Sb", "Ga", "As", "In", "Sb", "Ga", "Sb", "Ga", "Sb", "Ga", "Sb", "Ga", "Sb", "Ga", "Sb", "Ga", "Sb", "Ga", "Sb", "Ga", "Sb", "Ga", "Sb", "Ga", "As"], "positions_A": [[0.0, 0.0, 1.088], [0.0, 1.522, 3.263], [2.152, 3.043, 3.263], [2.152, 4.564, 1.088], [0.0, 0.0, 5.439], [0.0, 1.522, 7.614], [2.152, 3.043, 7.614], [2.152, 4.564, 5.439], [0.0, 6.086, 1.088], [0.0, 7.608, 3.263], [2.152, 9.129, 3.263], [2.152, 10.65, 1.088], [0.0, 6.086, 5.439], [0.0, 7.608, 7.614], [2.152, 9.129, 7.614], [2.152, 10.65, 5.439], [4.303, 0.0, 1.088], [4.303, 1.522, 3.263], [6.455, 3.043, 3.263], [6.455, 4.564, 1.088], [4.303, 0.0, 5.439], [4.303, 1.522, 7.614], [6.455, 3.043, 7.614], [6.455, 4.564, 5.439], [4.303, 6.086, 1.088], [4.303, 7.608, 3.263], [6.455, 9.129, 3.263], [6.455, 10.65, 1.088], [4.303, 6.086, 5.439], [4.303, 7.608, 7.614], [6.455, 9.129, 7.614], [6.455, 10.65, 5.439]]}, "structure_after_relaxing": {"cell_A": [[8.607, 0.0, 0.0], [0.0, 12.172, 0.0], [0.0, 0.0, 8.703]], "symbols": ["In", "As", "In", "Sb", "Ga", "Sb", "In", "Sb", "Ga", "As", "In", "Sb", "Ga", "Sb", "Ga", "Sb", "Ga", "Sb", "Ga", "Sb", "Ga", "Sb", "Ga", "Sb", "Ga", "Sb", "Ga", "Sb", "Ga", "Sb", "Ga", "As"], "positions_A": [[-0.05, 0.073, 1.176], [-0.119, 1.487, 3.391], [2.071, 2.956, 3.301], [2.119, 4.727, 1.135], [-0.14, -0.027, 5.371], [-0.108, 1.513, 7.51], [2.163, 3.08, 7.593], [2.124, 4.749, 5.401], [-0.076, 6.214, 1.174], [-0.134, 7.579, 3.284], [2.061, 9.035, 3.277], [2.209, 10.649, 1.023], [-0.064, 6.198, 5.357], [-0.028, 7.65, 7.598], [2.148, 9.141, 7.582], [2.128, 10.728, 5.482], [4.372, -0.058, 1.085], [4.404, 1.404, 3.274], [6.522, 2.978, 3.292], [6.485, 4.531, 1.118], [4.454, -0.126, 5.431], [4.426, 1.433, 7.598], [6.459, 3.097, 7.607], [6.469, 4.557, 5.424], [4.369, 6.119, 1.088], [4.415, 7.563, 3.29], [6.528, 9.108, 3.369], [6.42, 10.507, 1.108], [4.351, 6.094, 5.436], [4.338, 7.637, 7.58], [6.471, 9.211, 7.49], [6.494, 10.6, 5.4]]}}, "superlattice_before_relaxing": {"cell_A": [[8.607, 0.0, 0.0], [0.0, 12.172, 0.0], [0.0, 0.0, 33.902]], "symbols": ["Mg", "S", "Mg", "S", "Mg", "S", "Mg", "S", "Mg", "S", "Mg", "S", "Mg", "S", "Mg", "Te", "Mg", "S", "Mg", "S", "Mg", "S", "Mg", "Te", "Mg", "Te", "Mg", "Te", "Mg", "Te", "Mg", "Te", "Mg", "S", "Mg", "S", "Mg", "S", "Mg", "S", "Mg", "S", "Mg", "S", "Mg", "S", "Mg", "Te", "Mg", "S", "Mg", "S", "Mg", "S", "Mg", "Te", "Mg", "Te", "Mg", "Te", "Mg", "Te", "Mg", "Te", "In", "As", "In", "Sb", "Ga", "Sb", "In", "Sb", "Ga", "As", "In", "Sb", "Ga", "Sb", "Ga", "Sb", "Ga", "Sb", "Ga", "Sb", "Ga", "Sb", "Ga", "Sb", "Ga", "Sb", "Ga", "Sb", "Ga", "Sb", "Ga", "As", "In", "As", "In", "Sb", "Ga", "Sb", "In", "Sb", "Ga", "As", "In", "Sb", "Ga", "Sb", "Ga", "Sb", "Ga", "Sb", "Ga", "Sb", "Ga", "Sb", "Ga", "Sb", "Ga", "Sb", "Ga", "Sb", "Ga", "Sb", "Ga", "As"], "positions_A": [[0.168, 0.168, 1.03], [0.061, 1.657, 3.022], [2.123, 3.066, 3.08], [2.086, 4.481, 1.03], [0.004, 0.394, 5.155], [0.059, 1.658, 7.287], [2.122, 3.065, 7.228], [2.059, 4.447, 5.154], [0.007, 5.96, 1.03], [0.077, 7.503, 3.037], [1.963, 9.157, 2.921], [2.087, 10.767, 1.032], [0.22, 6.146, 5.155], [0.085, 7.506, 7.273], [1.985, 9.151, 7.394], [2.12, 10.79, 5.158], [4.085, 0.117, 1.031], [4.243, 1.668, 3.023], [6.483, 2.89, 2.92], [6.522, 4.47, 1.031], [4.302, 0.341, 5.155], [4.243, 1.667, 7.287], [6.482, 2.89, 7.391], [6.534, 4.502, 5.155], [4.304, 5.639, 1.031], [4.241, 7.534, 3.039], [6.653, 8.937, 3.093], [6.477, 10.776, 1.031], [4.084, 5.809, 5.153], [4.254, 7.529, 7.268], [6.657, 8.939, 7.217], [6.495, 10.786, 5.154], [0.168, 0.168, 9.278], [0.061, 1.657, 11.269], [2.123, 3.066, 11.328], [2.086, 4.481, 9.278], [0.004, 0.394, 13.402], [0.059, 1.658, 15.535], [2.122, 3.065, 15.476], [2.059, 4.447, 13.402], [0.007, 5.96, 9.278], [0.077, 7.503, 11.285], [1.963, 9.157, 11.169], [2.087, 10.767, 9.28], [0.22, 6.146, 13.403], [0.085, 7.506, 15.521], [1.985, 9.151, 15.642], [2.12, 10.79, 13.406], [4.085, 0.117, 9.279], [4.243, 1.668, 11.271], [6.483, 2.89, 11.167], [6.522, 4.47, 9.279], [4.302, 0.341, 13.402], [4.243, 1.667, 15.534], [6.482, 2.89, 15.638], [6.534, 4.502, 13.402], [4.304, 5.639, 9.279], [4.241, 7.534, 11.287], [6.653, 8.937, 11.341], [6.477, 10.776, 9.279], [4.084, 5.809, 13.401], [4.254, 7.529, 15.516], [6.657, 8.939, 15.464], [6.495, 10.786, 13.402], [8.557, 0.073, 17.672], [8.488, 1.487, 19.887], [2.071, 2.956, 19.797], [2.119, 4.727, 17.631], [8.467, 12.145, 21.867], [8.499, 1.513, 24.006], [2.163, 3.08, 24.088], [2.124, 4.749, 21.896], [8.531, 6.214, 17.67], [8.473, 7.579, 19.779], [2.061, 9.035, 19.773], [2.209, 10.649, 17.519], [8.543, 6.198, 21.853], [8.579, 7.65, 24.094], [2.148, 9.141, 24.077], [2.128, 10.728, 21.978], [4.372, 12.114, 17.581], [4.404, 1.404, 19.77], [6.522, 2.978, 19.788], [6.485, 4.531, 17.614], [4.454, 12.046, 21.927], [4.426, 1.433, 24.094], [6.459, 3.097, 24.103], [6.469, 4.557, 21.92], [4.369, 6.119, 17.584], [4.415, 7.563, 19.786], [6.528, 9.108, 19.864], [6.42, 10.507, 17.603], [4.351, 6.094, 21.932], [4.338, 7.637, 24.075], [6.471, 9.211, 23.986], [6.494, 10.6, 21.895], [8.557, 0.073, 26.375], [8.488, 1.487, 28.59], [2.071, 2.956, 28.5], [2.119, 4.727, 26.334], [8.467, 12.145, 30.57], [8.499, 1.513, 32.709], [2.163, 3.08, 32.792], [2.124, 4.749, 30.6], [8.531, 6.214, 26.373], [8.473, 7.579, 28.482], [2.061, 9.035, 28.476], [2.209, 10.649, 26.222], [8.543, 6.198, 30.556], [8.579, 7.65, 32.797], [2.148, 9.141, 32.78], [2.128, 10.728, 30.681], [4.372, 12.114, 26.284], [4.404, 1.404, 28.473], [6.522, 2.978, 28.491], [6.485, 4.531, 26.317], [4.454, 12.046, 30.63], [4.426, 1.433, 32.797], [6.459, 3.097, 32.806], [6.469, 4.557, 30.623], [4.369, 6.119, 26.287], [4.415, 7.563, 28.489], [6.528, 9.108, 28.567], [6.42, 10.507, 26.306], [4.351, 6.094, 30.635], [4.338, 7.637, 32.778], [6.471, 9.211, 32.689], [6.494, 10.6, 30.598]]}, "superlattice_after_relaxing": {"cell_A": [[8.607, 0.0, 0.0], [0.0, 12.172, 0.0], [0.0, 0.0, 33.902]], "symbols": ["Mg", "S", "Mg", "S", "Mg", "S", "Mg", "S", "Mg", "S", "Mg", "S", "Mg", "S", "Mg", "Te", "Mg", "S", "Mg", "S", "Mg", "S", "Mg", "Te", "Mg", "Te", "Mg", "Te", "Mg", "Te", "Mg", "Te", "Mg", "S", "Mg", "S", "Mg", "S", "Mg", "S", "Mg", "S", "Mg", "S", "Mg", "S", "Mg", "Te", "Mg", "S", "Mg", "S", "Mg", "S", "Mg", "Te", "Mg", "Te", "Mg", "Te", "Mg", "Te", "Mg", "Te", "In", "As", "In", "Sb", "Ga", "Sb", "In", "Sb", "Ga", "As", "In", "Sb", "Ga", "Sb", "Ga", "Sb", "Ga", "Sb", "Ga", "Sb", "Ga", "Sb", "Ga", "Sb", "Ga", "Sb", "Ga", "Sb", "Ga", "Sb", "Ga", "As", "In", "As", "In", "Sb", "Ga", "Sb", "In", "Sb", "Ga", "As", "In", "Sb", "Ga", "Sb", "Ga", "Sb", "Ga", "Sb", "Ga", "Sb", "Ga", "Sb", "Ga", "Sb", "Ga", "Sb", "Ga", "Sb", "Ga", "Sb", "Ga", "As"], "positions_A": [[0.187, -0.096, 1.213], [0.057, 1.535, 3.061], [2.129, 2.943, 3.09], [2.119, 4.482, 1.138], [0.0, 0.249, 5.169], [0.05, 1.51, 7.286], [2.117, 2.912, 7.239], [2.067, 4.306, 5.18], [-0.009, 5.848, 1.116], [0.068, 7.346, 3.128], [1.967, 8.939, 2.872], [2.126, 10.55, 1.01], [0.199, 5.973, 5.206], [0.062, 7.371, 7.281], [1.969, 9.006, 7.321], [2.105, 10.638, 5.081], [4.1, -0.108, 1.249], [4.229, 1.534, 3.11], [6.453, 2.722, 2.812], [6.478, 4.414, 0.969], [4.283, 0.191, 5.199], [4.235, 1.514, 7.303], [6.467, 2.738, 7.352], [6.531, 4.317, 5.088], [4.307, 5.704, 0.877], [4.246, 7.383, 3.041], [6.645, 8.74, 3.062], [6.462, 10.583, 1.009], [4.108, 5.652, 5.148], [4.249, 7.395, 7.253], [6.642, 8.813, 7.172], [6.484, 10.649, 5.085], [0.169, 0.004, 9.251], [0.051, 1.504, 11.221], [2.117, 2.906, 11.246], [2.091, 4.359, 9.246], [0.002, 0.23, 13.346], [0.031, 1.576, 15.43], [2.147, 2.893, 15.353], [2.07, 4.3, 13.299], [0.001, 5.811, 9.274], [0.061, 7.351, 11.279], [1.958, 8.985, 11.061], [2.09, 10.613, 9.197], [0.185, 5.958, 13.393], [0.033, 7.389, 15.492], [1.956, 8.935, 15.435], [2.106, 10.637, 13.256], [4.099, -0.048, 9.266], [4.233, 1.503, 11.237], [6.465, 2.716, 11.091], [6.51, 4.326, 9.229], [4.289, 0.159, 13.355], [4.275, 1.475, 15.492], [6.448, 2.725, 15.536], [6.513, 4.337, 13.31], [4.309, 5.53, 9.283], [4.236, 7.393, 11.322], [6.643, 8.795, 11.34], [6.48, 10.615, 9.26], [4.099, 5.65, 13.435], [4.298, 7.433, 15.535], [6.674, 8.87, 15.501], [6.49, 10.651, 13.401], [8.585, 0.235, 17.69], [8.487, 1.655, 19.909], [2.068, 3.113, 19.801], [2.11, 4.693, 17.506], [8.481, 12.292, 21.876], [8.508, 1.678, 24.011], [2.167, 3.257, 24.104], [2.135, 4.922, 21.895], [8.576, 6.222, 17.718], [8.49, 7.767, 19.723], [2.073, 9.253, 19.769], [2.187, 10.795, 17.454], [8.554, 6.377, 21.819], [8.589, 7.811, 24.087], [2.151, 9.312, 24.136], [2.142, 10.882, 22.021], [4.345, 12.242, 17.533], [4.419, 1.577, 19.724], [6.54, 3.166, 19.869], [6.518, 4.565, 17.642], [4.463, 12.209, 21.897], [4.432, 1.607, 24.074], [6.471, 3.266, 24.153], [6.468, 4.747, 21.982], [4.349, 6.032, 17.812], [4.421, 7.748, 19.8], [6.538, 9.333, 19.876], [6.443, 10.665, 17.594], [4.351, 6.294, 21.954], [4.337, 7.806, 24.108], [6.475, 9.37, 24.021], [6.501, 10.755, 21.938], [8.566, 0.254, 26.396], [8.492, 1.665, 28.617], [2.083, 3.126, 28.577], [2.122, 4.876, 26.378], [8.469, 12.346, 30.604], [8.496, 1.514, 32.871], [2.124, 3.127, 32.793], [2.121, 4.924, 30.69], [8.542, 6.377, 26.372], [8.482, 7.752, 28.473], [2.074, 9.205, 28.558], [2.213, 10.819, 26.287], [8.552, 6.394, 30.551], [8.583, 7.721, 32.837], [2.133, 9.258, 32.812], [2.129, 10.919, 30.765], [4.372, 12.294, 26.278], [4.412, 1.571, 28.483], [6.525, 3.155, 28.56], [6.493, 4.695, 26.37], [4.459, 12.238, 30.658], [4.408, 1.534, 32.882], [6.478, 3.148, 32.833], [6.481, 4.729, 30.706], [4.369, 6.269, 26.29], [4.422, 7.717, 28.477], [6.528, 9.279, 28.566], [6.426, 10.689, 26.319], [4.35, 6.286, 30.636], [4.328, 7.752, 32.804], [6.477, 9.274, 32.567], [6.501, 10.778, 30.585]]}, "run_times": ["r²SCAN+rVV10 relaxation of a strained layer in VASP, 2 runs (32 atoms): 2,644 to 5,002 s each on 16 vCPUs (AMD EPYC).", "r²SCAN and HSE06 levels of a strained layer in VASP, 2 runs (32 atoms): 1,274 to 2,796 s each on 16 vCPUs (AMD EPYC).", "r²SCAN levels of a strained layer, without and with spin–orbit coupling, in VASP, 2 runs (32 atoms): 823 to 1,484 s each on 16 vCPUs (AMD EPYC).", "r²SCAN relaxation of the superlattice in VASP, 2 runs (128 atoms): 4,574 to 4,723 s each on 60 vCPUs (AMD EPYC)."]}